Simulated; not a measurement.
{"material": "amorphous SiO₂/largely crystalline HfO₂ with an oxide layer of 75% Lu and 25% P", "family": "dipole layers between amorphous silica and largely crystalline hafnia", "design": {"dopant": "Lu", "codopant": "P", "share": 25}, "added_cations_1e14_per_cm2": {"Lu": 5.44, "P": 1.81}, "method": "Learned potentials made this structure. NEP89 quenched the two films, and PET-MAD relaxed them, and then, with every mass set to 25 u, melted the middle of the stack at 5000 K, held it at 3200 K for 4.5 ps, cooled it to 1400 K in 9 ps and then to 100 K, and relaxed it. r²SCAN at 500 eV (PAW, Γ point, dipole correction) then relaxed it for up to 12 steps, towards 0.12 eV/Å. Atoms tagged 0 stayed where the potentials put them, and those tagged 2 moved as one body. The undoped stacks' and crystalline oxides' values were calculated beforehand in the DFT code, with the same PAW files. A threshold shift is the vacuum step of a blank, which is the same stack with a layer of HfO₂, less this stack's. In trials with P alone, no chain of bonds joined the silica to the hafnia in 3 of 16 cells. The shift of such a cell is that of two separate faces with the oxide between them, and not of a bonded gate stack.", "check_against_measurements": "This method missed its check: for six elements, differences between mean shifts were 0.32 V off, where 0.25 was allowed and predicting no change gives 0.44. That supports a large change's direction, and not its size. The other quantities are unchecked. No measured shift was compared for Lu. No measured shift was compared for P.", "limits": "There is no silicon channel, gate metal or fixed charge, and the layer was put at the interface by hand. The potentials have no explicit long-range electrostatics. PET-MAD's energies favour large dipoles more than r²SCAN's do, so it probably exaggerates differences between layers. The slab's free faces can set its gap. The melt's height is fixed by an assumed volume for each oxide, which the added thickness mostly repeats.", "note": "This is one small glass. Its step scatters from glass to glass by 0.6 to 1.2 V, depending on the layer, so only the mean of many is a prediction. A state's shares are as the DFT code divides it among the atoms, and another division would give other shares.", "zero_of_the_shifts": "The blank only adds HfO₂ to HfO₂, which should shift nothing, yet its vacuum step lies 0.26 ± 0.05 V from that of the stack with no layer, for an unknown cause. So the zero of these shifts is unsure by about that much, and those from the blank were mostly more negative than the measured ones.", "threshold_shift_of_all_cells_V": {"mean": -0.301, "standard_error": 0.088, "cells": 125, "mean_from_the_stack_with_no_layer": -0.046}, "r2SCAN": {"vacuum_step_hafnia_less_silica_eV": -1.437, "slab_gap_eV": 3.791, "highest_filled_state_shares": {"O": 0.89, "Si": 0.0, "Hf": 0.03, "Lu": 0.08, "P": 0.0}, "lowest_empty_state_shares": {"O": 0.41, "Si": 0.0, "Hf": 0.58, "Lu": 0.0, "P": 0.0}, "threshold_shift_V": -0.265, "largest_force_left_eV_per_angstrom": 0.109, "dopants": {"Lu": {"effective_coordination_number": 5.13, "oxygen_bond_angstrom": 2.204, "share_of_its_oxygens_on_Si": 0.38, "share_of_its_oxygens_on_Hf": 0.62}, "P": {"effective_coordination_number": 3.98, "oxygen_bond_angstrom": 1.539, "share_of_its_oxygens_on_Si": 0.38, "share_of_its_oxygens_on_Hf": 0.5}}, "Si_O_Si_bridges": 40, "oxygens_on_one_Si": 16, "O_O_bonds": 0}, "structure_from_the_learned_potentials": {"cell_angstrom": [10.5, 10.5, 29.0], "elements": "O O O O O Si Si Si Si O Si Si O O O O O O O O Si Si O O Si Si O O O O Si O O Si Si O O Si O O Si Si Si Si O Si O O O O O O Si Si O O O Si O O O O O Si O O O O O Si O O Hf O Hf Hf Hf Hf O O O O O O O O O O O Hf O O O O O O O O O O O O O O Hf Hf Hf O O O O O Hf Hf Hf O O O O O Hf Hf Hf Hf Hf Hf O Hf O Hf Hf O O O O O Hf Hf O O Hf O O O O O Lu O Lu O O Lu O P Lu P O O O O O O O Lu Lu O", "tags": "0110100111100100111001010110001111000011111110111000011100000000001110012211112111212112212221211212122112122121212112121221222211221111212221121111111111111111111111", "positions_angstrom": [[1.5, 6.109, 8.524], [8.207, 5.498, 14.269], [2.066, 7.596, 11.802], [9.453, 1.032, 5.198], [9.442, 4.279, 12.289], [4.208, 8.184, 6.203], [9.647, 2.476, 5.992], [8.794, 8.838, 13.184], [0.663, 8.339, 11.503], [3.578, 9.129, 10.275], [8.204, 4.693, 9.366], [3.072, 6.487, 8.391], [7.533, 4.379, 7.894], [9.901, 7.88, 12.481], [8.498, 3.562, 5.579], [2.8, 2.696, 7.517], [2.144, 1.483, 9.765], [1.175, 3.628, 10.958], [4.724, 7.481, 12.16], [9.347, 2.106, 7.556], [7.524, 4.675, 6.307], [10.109, 3.338, 11.147], [7.769, 8.031, 7.636], [3.827, 3.166, 10.89], [6.704, 9.218, 7.666], [0.062, 6.799, 8.866], [0.821, 9.921, 11.847], [3.265, 4.152, 5.432], [8.193, 6.123, 5.923], [9.105, 8.671, 5.396], [2.393, 2.515, 11.011], [0.173, 0.888, 14.054], [9.029, 0.454, 9.71], [8.67, 0.949, 11.201], [9.963, 10.041, 5.709], [0.976, 9.902, 5.19], [5.645, 8.907, 6.481], [2.952, 1.328, 8.381], [5.223, 0.324, 11.203], [2.172, 1.666, 12.39], [4.5, 4.316, 14.395], [3.552, 7.698, 11.08], [9.438, 4.504, 13.862], [1.324, 0.449, 13.021], [9.317, 5.895, 9.383], [2.338, 2.895, 5.96], [9.178, 3.455, 9.84], [5.414, 4.396, 13.032], [6.985, 4.817, 10.405], [3.351, 7.867, 7.556], [0.69, 3.065, 5.828], [9.98, 10.101, 7.331], [4.397, 5.188, 6.07], [4.797, 10.125, 9.825], [5.934, 9.193, 9.11], [4.72, 3.026, 15.251], [5.934, 4.643, 5.867], [2.359, 10.478, 5.805], [3.961, 5.355, 7.639], [3.424, 9.337, 5.383], [2.252, 0.192, 7.437], [2.692, 1.472, 5.21], [4.458, 0.77, 8.645], [8.807, 7.499, 6.529], [10.143, 7.243, 7.393], [4.354, 6.725, 5.456], [0.249, 7.994, 9.966], [9.952, 1.813, 11.675], [7.312, 1.751, 11.468], [9.003, 0.622, 8.113], [7.481, 0.161, 7.683], [3.64, 6.579, 9.904], [4.207, 5.032, 23.382], [5.357, 3.281, 23.806], [6.239, 6.946, 18.557], [9.087, 1.187, 15.215], [8.422, 8.71, 16.594], [0.816, 6.498, 18.165], [0.107, 3.291, 23.81], [2.085, 10.172, 19.739], [2.4, 7.677, 17.816], [9.911, 3.499, 19.364], [2.915, 3.289, 23.757], [10.24, 1.351, 17.02], [5.678, 5.033, 21.992], [7.01, 3.49, 20.158], [4.624, 5.434, 17.874], [5.676, 8.534, 21.99], [0.104, 10.29, 23.805], [0.798, 10.428, 18.183], [8.162, 10.288, 23.756], [8.204, 8.538, 21.799], [5.678, 1.536, 21.988], [1.792, 1.796, 18.55], [2.912, 10.286, 23.753], [4.896, 1.664, 17.987], [7.111, 3.202, 16.682], [2.956, 1.541, 21.798], [7.569, 8.609, 18.505], [2.954, 8.54, 21.793], [10.218, 8.441, 17.513], [5.354, 10.285, 23.803], [5.352, 6.783, 23.805], [7.325, 5.208, 18.232], [3.817, 6.953, 16.536], [1.542, 10.291, 22.28], [3.639, 1.326, 19.557], [8.205, 5.037, 21.801], [0.103, 6.787, 23.806], [7.415, 6.958, 16.429], [8.16, 6.791, 23.756], [1.813, 4.735, 18.452], [6.796, 3.285, 22.281], [0.553, 3.163, 17.778], [1.546, 3.291, 22.282], [9.822, 6.584, 19.545], [4.727, 6.772, 20.0], [8.207, 1.54, 21.8], [4.721, 10.29, 20.04], [8.164, 3.288, 23.757], [3.379, 5.285, 19.705], [4.205, 8.534, 23.379], [9.455, 8.538, 23.384], [8.53, 4.798, 19.817], [6.792, 6.784, 22.281], [9.458, 5.037, 23.385], [2.911, 6.79, 23.749], [4.21, 1.534, 23.381], [7.358, 6.788, 20.257], [8.096, 4.914, 16.322], [6.793, 10.286, 22.28], [0.427, 8.54, 21.994], [9.915, 5.099, 17.139], [4.023, 3.381, 19.849], [7.241, 8.342, 13.284], [9.178, 9.283, 14.703], [9.459, 1.54, 23.385], [8.972, 8.368, 19.854], [0.428, 1.543, 21.994], [2.956, 5.035, 21.796], [1.541, 6.789, 22.277], [4.934, 8.162, 17.65], [1.412, 3.5, 15.873], [0.426, 5.039, 21.992], [9.927, 10.075, 19.543], [2.429, 10.055, 13.856], [6.13, 6.491, 13.312], [8.492, 10.141, 12.197], [5.839, 3.293, 11.245], [1.964, 5.952, 15.981], [3.62, 8.341, 15.103], [5.771, 3.542, 18.427], [4.918, 5.809, 15.037], [3.315, 9.852, 15.117], [6.259, 10.435, 12.946], [1.667, 4.746, 15.069], [4.698, 0.02, 14.772], [9.203, 3.305, 14.941], [2.851, 4.54, 14.087], [7.819, 0.092, 16.529], [2.621, 10.315, 16.384], [0.44, 5.136, 14.198], [7.278, 1.225, 14.288], [5.889, 1.433, 16.056], [3.565, 8.578, 19.636], [1.878, 6.728, 20.111]]}, "structure_after_r2SCAN": {"cell_angstrom": [10.5, 10.5, 29.0], "elements": "O O O O O Si Si Si Si O Si Si O O O O O O O O Si Si O O Si Si O O O O Si O O Si Si O O Si O O Si Si Si Si O Si O O O O O O Si Si O O O Si O O O O O Si O O O O O Si O O Hf O Hf Hf Hf Hf O O O O O O O O O O O Hf O O O O O O O O O O O O O O Hf Hf Hf O O O O O Hf Hf Hf O O O O O Hf Hf Hf Hf Hf Hf O Hf O Hf Hf O O O O O Hf Hf O O Hf O O O O O Lu O Lu O O Lu O P Lu P O O O O O O O Lu Lu O", "tags": "0110100111100100111001010110001111000011111110111000011100000000001110012211112111212112212221211212122112122121212112121221222211221111212221121111111111111111111111", "positions_angstrom": [[1.5, 6.109, 8.524], [8.73, 5.798, 14.074], [2.203, 7.627, 11.788], [9.453, 1.032, 5.198], [9.733, 4.524, 12.051], [4.208, 8.184, 6.203], [9.647, 2.476, 5.992], [8.977, 8.73, 13.008], [0.832, 8.392, 11.41], [3.662, 9.166, 10.31], [8.243, 4.79, 9.349], [3.072, 6.487, 8.391], [7.533, 4.379, 7.894], [10.021, 7.795, 12.198], [8.498, 3.562, 5.579], [2.8, 2.696, 7.517], [2.174, 1.434, 9.777], [1.304, 3.679, 10.727], [4.92, 7.419, 11.99], [9.347, 2.106, 7.556], [7.524, 4.675, 6.307], [10.243, 3.435, 10.977], [7.769, 8.031, 7.636], [3.91, 3.157, 10.798], [6.704, 9.218, 7.666], [0.108, 6.869, 8.861], [0.955, 9.955, 11.856], [3.265, 4.152, 5.432], [8.193, 6.123, 5.923], [9.105, 8.671, 5.396], [2.462, 2.537, 10.948], [0.254, 0.924, 14.042], [9.162, 0.446, 9.689], [8.875, 0.96, 11.182], [9.963, 10.041, 5.709], [0.976, 9.902, 5.19], [5.645, 8.907, 6.481], [2.952, 1.328, 8.381], [5.306, 0.456, 11.158], [2.203, 1.788, 12.371], [4.996, 4.394, 14.263], [3.665, 7.7, 11.042], [9.928, 4.815, 13.598], [1.42, 0.524, 13.014], [9.328, 6.012, 9.41], [2.338, 2.895, 5.96], [9.205, 3.525, 9.747], [5.803, 4.224, 12.856], [7.072, 4.946, 10.469], [3.351, 7.867, 7.556], [0.69, 3.065, 5.828], [9.98, 10.101, 7.331], [4.397, 5.188, 6.07], [4.848, 10.17, 9.831], [5.969, 9.208, 9.126], [5.245, 3.259, 15.324], [5.934, 4.643, 5.867], [2.359, 10.478, 5.805], [3.961, 5.355, 7.639], [3.424, 9.337, 5.383], [2.252, 0.192, 7.437], [2.692, 1.472, 5.21], [4.458, 0.77, 8.645], [8.807, 7.499, 6.529], [10.143, 7.243, 7.393], [4.354, 6.725, 5.456], [0.452, 8.115, 9.846], [10.078, 1.945, 11.599], [7.467, 1.681, 11.404], [9.003, 0.622, 8.113], [7.481, 0.161, 7.683], [3.684, 6.586, 9.87], [4.889, 5.117, 23.114], [6.039, 3.366, 23.539], [6.876, 7.036, 18.281], [9.313, 1.614, 15.25], [8.991, 8.812, 16.41], [1.424, 6.616, 17.906], [0.789, 3.376, 23.543], [2.694, 10.289, 19.512], [3.053, 7.723, 17.575], [10.571, 3.635, 19.182], [3.597, 3.373, 23.49], [10.746, 1.54, 16.891], [6.359, 5.117, 21.725], [7.655, 3.557, 19.902], [5.23, 5.528, 17.584], [6.358, 8.619, 21.723], [0.785, 10.374, 23.538], [1.375, 10.609, 17.959], [8.843, 10.373, 23.489], [8.885, 8.623, 21.531], [6.36, 1.62, 21.72], [2.41, 1.929, 18.334], [3.594, 10.37, 23.486], [5.488, 1.698, 17.81], [7.899, 3.08, 16.42], [3.638, 1.625, 21.531], [8.143, 8.732, 18.338], [3.636, 8.624, 21.526], [10.801, 8.537, 17.328], [6.036, 10.369, 23.536], [6.034, 6.867, 23.538], [7.876, 5.212, 17.963], [4.433, 7.038, 16.25], [2.224, 10.375, 22.013], [4.238, 1.406, 19.378], [8.887, 5.121, 21.534], [0.785, 6.872, 23.539], [8.007, 7.041, 16.336], [8.842, 6.876, 23.489], [2.433, 4.852, 18.177], [7.477, 3.369, 22.014], [1.168, 3.293, 17.587], [2.227, 3.376, 22.015], [10.462, 6.668, 19.308], [5.357, 6.874, 19.72], [8.889, 1.625, 21.532], [5.326, 10.364, 19.803], [8.846, 3.373, 23.49], [4.012, 5.392, 19.412], [4.886, 8.618, 23.112], [10.137, 8.622, 23.117], [9.141, 4.905, 19.545], [7.473, 6.869, 22.014], [10.14, 5.122, 23.118], [3.592, 6.874, 23.482], [4.892, 1.619, 23.114], [7.999, 6.828, 19.98], [8.68, 5.029, 16.077], [7.475, 10.37, 22.013], [1.108, 8.624, 21.727], [10.464, 5.227, 16.918], [4.658, 3.488, 19.585], [7.394, 8.329, 12.996], [9.504, 8.932, 14.492], [10.14, 1.624, 23.118], [9.622, 8.464, 19.587], [1.11, 1.628, 21.727], [3.638, 5.119, 21.529], [2.222, 6.873, 22.01], [5.568, 8.248, 17.316], [1.839, 3.622, 15.601], [1.108, 5.123, 21.725], [10.534, 10.181, 19.338], [2.6, 10.202, 13.82], [6.548, 6.353, 12.66], [8.748, 10.15, 12.154], [5.937, 3.14, 11.05], [2.501, 6.056, 15.712], [3.942, 8.479, 14.914], [6.386, 3.585, 18.184], [5.466, 5.925, 14.68], [3.581, 9.96, 14.987], [6.54, 10.491, 12.818], [2.163, 4.862, 14.811], [4.919, 0.203, 14.631], [9.692, 3.603, 14.653], [3.368, 4.57, 13.877], [8.309, 0.179, 16.343], [2.936, 10.372, 16.306], [0.994, 5.293, 13.866], [7.599, 1.283, 14.141], [6.27, 1.464, 15.874], [4.176, 8.66, 19.358], [2.528, 6.828, 19.864]]}, "run_times": ["melt and quench of 2 cells with the learned potential PET-MAD, 64 runs (166 atoms): 4,031 to 7,036 s each on 4 vCPUs (AMD EPYC).", "r²SCAN relaxation, 126 runs (166 atoms): 109 to 1,159 s each on 16 vCPUs (AMD EPYC, Intel Xeon).", "HSE06 single point, 4 runs (166 atoms): 487 to 1,197 s each on 16 vCPUs (AMD EPYC, Intel Xeon)."]}